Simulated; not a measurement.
{"formula": "Li3Y2TiS6", "space_group": "C2/m", "property": "electric field gradients and quadrupole couplings", "method": {"name": "r²SCAN", "program": "dft", "known_error": "In our tests on 74 crystals, none a known magnet or with a U, 83 quadrupole couplings lay typically 10% from the measured ones, but small ones can be far off, and in four salts with nearly degenerate d orbitals Fe's Mössbauer splittings were mostly 1.6 to 3 times too large."}, "notes": ["The gradients are for atoms at rest. Vzz is the tensor's principal value of largest size. A coupling is the size of eQVzz/h, for the isotope's tabulated quadrupole moment Q (Stone, IAEA, INDC(NDS)-0833, 2021). A site's number counts its element's sites in the structure's order.", "The gradients are those of the magnetic state, whose order, uneven filling of the orbitals or slight distortion can give a site a gradient or an asymmetry that the structure's symmetry forbids. Where it makes a site's atoms differ, the largest is given. An NQR line leaves out the hyperfine field of that order, which would split it.", "The remaining notes are on the crystal's structure and ground state.", "r²SCAN can choose the wrong magnetic order, or give one to a crystal that really has none."], "caution": "The crystal's structure or ground state is in some doubt; see the notes after the results.", "values": {"sites": {"Li1": {"Vzz_1e21_V_per_m2": 0.091, "asymmetry": 0.1, "isotope": "7Li", "quadrupole_coupling_size_MHz": 0.088, "highest_NQR_line_MHz": 0.044}, "Li2": {"Vzz_1e21_V_per_m2": -0.038, "asymmetry": 0.31, "isotope": "7Li", "quadrupole_coupling_size_MHz": 0.036, "highest_NQR_line_MHz": 0.018}, "Y": {"Vzz_1e21_V_per_m2": 1.17, "asymmetry": 0.6}, "Ti": {"Vzz_1e21_V_per_m2": 6.02, "asymmetry": 0.26, "Vzz_axis": "towards a neighbouring S", "isotope": "49Ti", "quadrupole_coupling_size_MHz": 35.9, "highest_NQR_line_MHz": 7.65}, "S1": {"Vzz_1e21_V_per_m2": 2.01, "asymmetry": 0.0, "isotope": "33S", "quadrupole_coupling_size_MHz": 3.37, "highest_NQR_line_MHz": 1.69}, "S2": {"Vzz_1e21_V_per_m2": 2.61, "asymmetry": 0.46, "isotope": "33S", "quadrupole_coupling_size_MHz": 4.37, "highest_NQR_line_MHz": 2.26}}}, "structure": {"cell": {"a": 6.599, "b": 11.376, "c": 6.495, "beta": 109.22}, "sites": [["Li", "2a", 0, 0, 0], ["Li", "4g", 0, 0.3399, 0], ["Y", "4h", 0, 0.17, 0.5], ["Ti", "2d", 0, 0.5, 0.5], ["S", "4i", 0.2687, 0, 0.7372], ["S", "8j", 0.2417, 0.3429, 0.7483]], "relaxed_in": "r²SCAN", "starting_structure": "a calculated one from the Alexandria database"}, "ground_state": {"method": "r²SCAN", "program": "dft", "energy_above_hull_meV_per_atom": 34, "magnetic_order": "antiferromagnetic"}, "notes_on_the_results": {"notes": ["The remaining notes are on the crystal's structure and ground state.", "Without a U, the gap in r²SCAN of a compound with moments on an open d shell can be several times too narrow."]}, "run_times": {"this_property": ["r²SCAN single point with electric field gradients (24 atoms, 96 k-points, spin-polarised): 44 s on 16 vCPUs (Intel Xeon)."]}}